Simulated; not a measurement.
{"material": "amorphous ZnSnO₃", "defect": "Mg in place of Zn", "method": "These results are calculated by density functional theory, in the hybrid HSE06 unless a key names another functional. The film is modelled by 6 periodic cells, with no surface, which were chosen from 8 for a low energy and a wide gap. First the learned potential PET-MAD-S 1.6 quenched them from the melt at about 60 K/ps, with springs to keep hot anions from pairing. r²SCAN then aged each by keeping whichever of over 100 local disturbances lowered it, and r²SCAN+rVV10 relaxed it to zero stress. Plain r²SCAN then relaxed its atoms once more. Each site is a random Zn atom of a cell. The film only relaxes about the defect, and isn't melted or annealed with it, so an impurity that was there during growth may be bonded otherwise. Our plane-wave PAW DFT code relaxed each charge at fixed volume and spin, first in r²SCAN (500 eV) from distorted starts and from the neighbouring charges' structures, and then in HSE06 (450 eV) from the best of those, at the k-point (¼, ¼, ¼), with Γ too for the band edges. Spin–orbit coupling and zero-point motion are left out. Charged cells have Kumagai and Oba's correction, and vertical levels that of Gake et al., both in our own code, with the film's dielectric constants from perturbation theory in r²SCAN, at Γ in one to three of its cells.", "known_error": "In our tests, mostly on vacancies, H and main-group guests in oxides and nitrides, a site's thermodynamic level in HSE06 moved by 0.05 eV in VASP at the same structures (root mean square), by 0.2 in a cell four times as large, and by 0.2 with 60% more starts, which moved a mean of six sites by 0.1. Most hardly moved, and a few by 1 eV or more. Those starts moved HSE06's vertical levels by 0.4 eV, and formation energies in both HSE06 and r²SCAN by 0.2, apart from two sites in Si₃N₄. Where we compared them, HSE06's gaps of such cells lay from about 1.5 eV under measured ones (SiO₂ and AlN) to about 1 over (Nb₂O₅), so whether a level near an edge is in a real film's gap isn't settled.", "check_against_measurements": "In HSE06, eleven vertical levels in amorphous oxides were 0.9 eV from measured absorption, photoemission and detrapping energies (root mean square), which misses our bar of 0.6, though an absorption also has the attraction that these leave out. The error in a change was 1.2 eV, against 2.1 for predicting none. HSE06's thermodynamic levels in two silicate glasses failed against redox potentials in melts: under 80% of pairs were in order, and changes were worse than predicting none. A melt compensates each charge and these cells don't, and the errors follow the defect's charge, by about 1 eV for each unit.", "definitions": "A level is the Fermi level at which two relaxed charges are equal in energy, whatever barrier lies between them. A vertical level keeps the atoms of its first charge, and has no attraction between electron and hole. Each method's edges are its own highest filled and lowest empty levels of the same cell with nothing added. They can be tail states, and they and the film's own traps can lie on the miscoordinated atoms that a fast quench leaves. U is the level at which a charge gains an electron less that at which it loses one. It is given only at sites where every carrier is on or beside the defect, and the spin on the Mg changes in both steps with no bond between anions made or broken, so its mean needn't be the difference of the mean levels. A carrier counts as spread if under about half of it lies in a sphere of 15 atoms' volume. So small a cell can't hold a shallow, hydrogen-like state. A state with no unpaired electron is spin-restricted. Each method has its own state of each charge, which is the lowest that it found, except that one with a spread carrier has to be 0.7 eV lower to count, and one with a carrier trapped elsewhere 0.5 eV. Charges that weren't tried can be lower, as the film itself can trap further carriers. A bond is any contact within 0.45 Å of the covalent radii's sum that no third atom bridges at over 80°. Formation energies have the Fermi level at the method's own valence edge, and exchange atoms with hcp Mg and hcp Zn. They leave out what the glass itself gained, where undoing the defect shows a gain. If the Mg held all the change, its formal valence would be the charge plus 2. An atom's spin or share is that in its Voronoi cell.", "charges_tried": ["+1", "0", "−1"], "site": "5 of 6", "place_angstrom": [1.99, 9.17, 9.72], "bonds_of_the_Zn_that_was_there_in_r2scan": "O at 1.86, O at 1.87, O at 1.98 Å", "the_host_cells_atoms_by_number_of_bonds_in_r2scan": {"O": {"3": 44, "4": 19}, "Sn": {"5": 6, "6": 15}, "Zn": {"3": 1, "4": 15, "5": 5}}, "structure_before_relaxing_made_from_the_r2scan_host": {"lattice_angstrom": [[10.829, -0.054, -0.116], [-0.051, 10.991, 0.168], [-0.115, 0.17, 10.831]], "positions_angstrom": {"O1": [5.59, 1.34, 6.99], "O2": [10.02, 7.13, 3.83], "O3": [5.53, 1.42, 10.45], "O4": [0.97, 8.15, 5.74], "O5": [3.1, 6.61, 8.19], "O6": [7.96, 2.64, 5.92], "O7": [8.58, 5.85, 9.74], "O8": [3.0, 1.12, 8.79], "O9": [9.78, 3.94, 2.46], "O10": [4.75, 8.95, 3.37], "O11": [2.29, 5.01, 5.63], "O12": [2.45, 0.02, 1.31], "O13": [3.14, 5.42, 10.56], "O14": [0.18, 4.65, 10.52], "O15": [4.3, 9.68, 7.27], "O16": [6.32, 9.38, 0.71], "O17": [3.99, 10.98, 5.03], "O18": [1.65, 11.0, 6.86], "O19": [8.86, 8.48, 10.56], "O20": [10.04, 9.82, 4.89], "O21": [0.06, 1.63, 1.02], "O22": [8.53, 11.06, 10.57], "O23": [6.7, 10.26, 5.08], "O24": [7.37, 0.75, 2.51], "O25": [5.36, 3.75, 1.13], "O26": [0.18, 2.15, 6.53], "O27": [10.34, 6.23, 1.42], "O28": [4.1, 4.98, 3.24], "O29": [10.47, 1.85, 9.08], "O30": [9.43, 8.11, 7.89], "O31": [7.02, 9.9, 8.58], "O32": [8.67, 6.55, 5.96], "O33": [-0.08, 9.27, 1.86], "O34": [9.08, 0.14, 7.23], "O35": [9.76, 4.13, 7.56], "O36": [1.73, 3.93, 8.41], "O37": [1.72, 7.09, 3.13], "O38": [7.68, 6.02, 1.39], "O39": [1.74, 1.89, 4.02], "O40": [0.34, 10.25, 9.75], "O41": [8.08, 3.14, 0.38], "O42": [8.03, 9.15, 2.89], "O43": [6.97, 3.7, 3.3], "O44": [9.81, 1.39, 3.95], "O45": [5.64, 7.29, 9.68], "O46": [4.26, 2.4, 3.42], "O47": [1.15, 7.55, 10.08], "O48": [1.65, 4.16, 2.46], "O49": [5.39, 4.43, 5.74], "O50": [2.81, 2.67, 11.07], "O51": [6.69, 6.54, 3.9], "O52": [7.55, 2.42, 8.59], "O53": [7.12, 5.17, 7.52], "O54": [5.1, 3.88, 8.73], "O55": [4.78, 6.73, 1.62], "O56": [3.26, 2.58, 6.41], "O57": [4.83, 0.5, 1.97], "O58": [1.57, 10.34, 3.98], "O59": [0.53, 6.11, 7.54], "O60": [10.59, 4.4, 4.78], "O61": [3.67, 9.74, 10.33], "O62": [3.77, 7.46, 5.21], "O63": [6.07, 7.85, 6.53], "Sn64": [9.12, 9.78, 8.98], "Sn65": [6.37, 3.23, 7.13], "Sn66": [3.69, 0.75, 10.75], "Sn67": [3.3, 4.15, 1.37], "Sn68": [0.3, 5.53, 3.24], "Sn69": [3.69, 3.75, 4.83], "Sn70": [9.11, 6.01, 7.84], "Sn71": [0.68, 4.13, 6.64], "Sn72": [3.1, 0.59, 3.19], "Sn73": [9.31, 4.73, 0.6], "Sn74": [6.05, 5.35, 2.4], "Sn75": [2.3, 6.93, 6.41], "Sn76": [0.51, 0.6, 5.14], "Sn77": [6.04, 2.21, 2.37], "Sn78": [6.69, 6.14, 5.83], "Sn79": [0.55, 8.67, 3.74], "Sn80": [3.68, 0.59, 6.79], "Sn81": [4.95, 9.14, 5.39], "Sn82": [1.51, 5.75, 9.39], "Sn83": [6.21, 10.0, 2.59], "Sn84": [9.23, 2.17, 7.5], "Zn85": [6.58, 10.94, 10.15], "Zn86": [8.8, 9.61, 1.2], "Zn87": [7.02, 11.01, 6.89], "Zn88": [3.4, 3.05, 8.45], "Zn89": [4.63, 5.74, 9.18], "Zn90": [8.48, 10.83, 4.2], "Zn91": [3.67, 7.14, 3.21], "Zn92": [6.38, 3.17, 10.1], "Zn93": [0.3, 2.49, 2.72], "Zn94": [9.81, 8.19, 5.99], "Zn95": [5.59, 8.6, 8.3], "Zn96": [10.76, 7.73, 0.39], "Zn97": [8.34, 7.21, 2.96], "Zn98": [9.13, 1.87, 10.69], "Zn99": [0.98, 0.76, 8.34], "Zn100": [8.88, 3.23, 4.21], "Zn101": [0.57, 10.82, 0.89], "Zn102": [7.39, 7.23, 10.49], "Zn103": [4.83, 8.13, 0.33], "Zn104": [0.9, 2.86, 10.41], "Mg105": [1.99, 9.17, 9.72]}}, "gap_in_hse06_ev": 2.44, "gap_in_r2scan_ev": 1.25, "levels": [{"charges": "+1/0", "above_valence_edge_in_hse06_ev": 0.72, "below_conduction_edge_in_hse06_ev": 1.72, "above_valence_edge_in_r2scan_ev": 0.06, "notes_on_hse06": ["Here a carrier lies mainly on the film's atoms beyond the defect's first neighbours at charge +1, in a trap that the film has anyway or that the defect made."]}, {"charges": "0/−1", "above_valence_edge_in_hse06_ev": null, "below_conduction_edge_in_hse06_ev": null, "notes_on_hse06": ["Here there is no value, as a carrier is spread over the cell at charge −1."]}], "states_in_hse06": [{"charge": "+1", "unpaired_electrons": 1, "carriers": "some trapped elsewhere in the film", "lowest_of_the_charges_tried_at_fermi_levels": "below 0.72 eV", "formation_energy_in_r2scan_ev": -2.43, "correction_included_in_hse06_ev": 0.1, "bonds_of_the_added_Mg": "O at 1.89, O at 1.93, O at 2.01 Å", "atoms_with_most_spin": [{"atom": "O27", "spin": 0.52, "from_the_added_atom_angstrom": 4.6, "bonds": "Zn at 1.93, Sn at 2.05, Sn at 2.12 Å"}, {"atom": "O14", "spin": 0.42, "from_the_added_atom_angstrom": 5.0, "bonds": "Zn at 1.99, Sn at 2.11, Sn at 2.19 Å"}], "other_minima": [{"uncorrected_energy_over_this_in_hse06_ev": 0.45, "unpaired_electrons": 1}, {"uncorrected_energy_over_this_in_hse06_ev": 0.67, "unpaired_electrons": 1, "carriers": "on or beside the defect"}], "unpaired_electrons_tried_in_either_method": [1], "starts": {"HSE06": 3, "r²SCAN": 14}, "largest_force_ev_per_angstrom": 0.036, "relaxed_positions_of_atoms_that_moved_over_0.15_angstrom": {"O2": [10.03, 7.02, 3.48], "O4": [0.88, 8.03, 5.66], "O27": [10.66, 6.04, 1.14], "Zn97": [8.23, 7.27, 3.08], "Mg105": [2.02, 9.23, 9.37]}}, {"charge": "0", "unpaired_electrons": 0, "lowest_of_the_charges_tried_at_fermi_levels": "above 0.72 eV", "formation_energy_in_r2scan_ev": -2.38, "bonds_of_the_added_Mg": "O at 1.88, O at 1.93, O at 2.00 Å", "unpaired_electrons_tried_in_either_method": [0], "starts": {"HSE06": 1, "r²SCAN": 7}, "largest_force_ev_per_angstrom": 0.014, "relaxed_positions_of_atoms_that_moved_over_0.15_angstrom": {"Mg105": [2.0, 9.13, 9.43]}}, {"charge": "−1", "unpaired_electrons": 1, "carriers": "some spread over the cell", "bonds_of_the_added_Mg": "O at 1.88, O at 1.93, O at 2.01 Å", "atoms_with_most_spin": [{"atom": "Sn77", "spin": 0.04, "from_the_added_atom_angstrom": 7.0, "bonds": "O at 1.98, O at 1.99, O at 2.06, O at 2.09, O at 2.14 Å"}], "unpaired_electrons_tried_in_either_method": [1], "starts": {"HSE06": 4, "r²SCAN": 10}, "largest_force_ev_per_angstrom": 0.004, "relaxed_positions_of_atoms_that_moved_over_0.15_angstrom": {"Mg105": [2.01, 9.12, 9.4]}}]}